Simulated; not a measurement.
{"formula": "Rb2AgVSe4", "space_group": "Fddd", "property": "lattice thermal conductivity", "of": {"temperature_K": 600}, "method": {"name": "the phonons' Boltzmann equation with three-phonon, four-phonon and isotope scattering, and wave-like tunnelling between branches, on forces from r²SCAN+rVV10", "program": "The DFT code, phono3py 4.13 and FourPhonon 1.3, with our own scripts for the force constants", "known_error": "In our tests near 300 K, some in PBEsol, crystals that were too anharmonic for this method or had imaginary modes came out at 0.3 to 4 times the measured value."}, "notes": ["Wavevectors q are in the reciprocal axes of the conventional cell.", "The remaining notes are on the crystal's structure and ground state.", "r²SCAN+rVV10 puts Cu's and Ag's filled d levels too high, so such a compound's gap is typically 0.6 to 1.1 eV too narrow, and can close."], "caution": "Some of these results are doubtful; see the notes after them.", "values": {"conductivity_W_per_m_K": null}, "structure": {"origin_choice": 2, "cell": {"a": 5.973, "b": 13.63, "c": 23.677}, "sites": [["Rb", "16g", 0.125, 0.125, 0.4429], ["Ag", "8a", 0.125, 0.125, 0.125], ["V", "8b", 0.125, 0.125, 0.625], ["Se", "32h", 0.0843, 0.2745, 0.9327]], "relaxed_in": "r²SCAN+rVV10", "starting_structure": "a measured one from the Crystallography Open Database"}, "ground_state": {"method": "r²SCAN+rVV10", "program": "dft", "energy_above_hull_meV_per_atom": 0, "magnetic_order": "none"}, "notes_on_the_results": {"notes": ["The conductivity isn't settled, since in displacements as large as thermal motion's at 600 K the cubic forces are 31.0% of the harmonic ones, and we trust force constants of the lattice at rest only up to 30%. The fitted force constants give no imaginary phonon.", "Its phonons' widths are on average 15.5% of their frequencies, counting none as over 100%, where we trust this perturbation theory only up to 8%. Without four-phonon scattering, whose calculated rates are unsure once they are so high, the mean width would be 8.4%. The solution itself came to 0.28 W/(m K), as a mean over directions. That and the figures below may be far off, and count as no values. In our tests, crystals that were too anharmonic mostly came out at 0.4 to 0.9 times their measured conductivities, but CuI at 4 times. The force constants were fitted to the forces in 86 randomly displaced supercells, with Born charges found by perturbation theory with r²SCAN.", "By direction, the solution came to 0.37 W/(m K) along a, 0.21 along b and 0.25 along c.", "The heat capacity is 1.36 MJ/(m³ K). In displacements as large as classical thermal motion's, the cubic forces are 31% of the harmonic ones. The strongest bonds set that figure, which says little of a loosely held atom. Over all the modes, most of which carry little heat, the phonons' widths are on average 15.5% of their frequencies, and would be 8.4% without four-phonon scattering. Four-phonon collisions make 38% of the scattering of those that carry the heat.", "Half of the heat is carried by phonons below 23 cm⁻¹, and nine tenths below 83, in a spectrum that reaches 372 and whose widest gap runs from 239 to 356. Half is carried by free paths of over 3.5 nm, in modes that hold 0.75% of the heat capacity. Half is carried by phonons that are faster than 1.3 km/s, and half by those that live longer than 2.3 ps. These medians follow whichever modes still carry the heat, so more scattering can raise them.", "By frequency, in steps of 20 cm⁻¹ from zero, the shares of the heat are 42, 30, 11, 7, 4 and 3%, with 3% above 120. By branch, counted from the lowest at each wavevector, the first 6 carry 24, 19, 8, 11, 7 and 3%, and the other 42 together 29%.", "These are the 8 modes with the largest shares of the heat on this mesh of 540 wavevectors, each with its number of equivalent wavevectors, its frequency, speed and lifetime, and their joint share: branch 1 at q = (1/9, 0, 0), ×2, 7 cm⁻¹, 1.3 km/s, 38 ps, 3.6%; branch 2 at q = (1/9, 0, 1/3), ×4, 13 cm⁻¹, 1.8 km/s, 12 ps, 3.4%; branch 4 at q = (1/9, 0, 0), ×2, 22 cm⁻¹, 3.4 km/s, 5.0 ps, 3.2%; branch 2 at q = (1/9, 1/5, 1/3), ×8, 15 cm⁻¹, 1.6 km/s, 8.3 ps, 3.1%; branch 1 at q = (0, 1/5, 1/3), ×4, 9 cm⁻¹, 1.4 km/s, 20 ps, 2.6%; branch 1 at q = (0, 0, 1/3), ×2, 5 cm⁻¹, 1.0 km/s, 58 ps, 2.3%; branch 3 at q = (0, 1/5, 0), ×2, 12 cm⁻¹, 2.4 km/s, 9.7 ps, 2.3%; branch 3 at q = (0, 0, 1/3), ×2, 12 cm⁻¹, 2.5 km/s, 9.1 ps, 2.2%. The modes nearest Γ also stand for the longer waves that the mesh misses, so their shares, and those of the lowest frequencies, depend on the mesh. The four-phonon rates are sampled at random, so the lifetime and share of a mode that is scattered mostly that way can be far off.", "It would be 42% higher without four-phonon scattering, the same with one isotope of each element, and 1% higher by relaxation times. Tunnelling between modes gives 53% of it, or 0.15 W/(m K), which is left out of the shares of the heat above. Our own correction for the longest sound waves, which phono3py's mesh samples poorly, gives 7% of the conductivity. In grains of 100 nm, whose walls scatter every phonon, it is 0.27 W/(m K), or 96% as much. That includes 0.15 W/(m K) of tunnelling, which was calculated again with the walls' scattering added to the modes' widths. Of the heat in those grains, tunnelling aside, half is carried below 25 cm⁻¹ and nine tenths below 87, and the lowest three branches carry 47%. With tunnelling, the conductivity within such a grain is 0.36 W/(m K) along a, 0.21 along b and 0.23 along c. Tunnelling isn't calculated again for the mean values without four-phonon scattering and with one isotope of each element, but is held at 0.15 W/(m K).", "By the fitted force constants, the lowest optical mode at Γ is 14 cm⁻¹, with 60% of its kinetic energy on Rb and 40% on Se; and the lowest mode of the waves that double the cell, at the zone-boundary point q = (0, 0, 1), is 11 cm⁻¹, with 49% of its kinetic energy on Se, 26% on Rb and 17% on Ag. Under 40 cm⁻¹ the fit can be off by tens of cm⁻¹, and can hide a weak instability. A mode can be low because its atoms are heavy, so these shares needn't show which atom is held most loosely.", "At 600 K its phonons are strongly damped. Heat then also shifts their frequencies, which is left out, and can change the value by a third or more.", "A separate calculation of its harmonic spectrum, by frozen waves, found no imaginary mode at its own wavevectors."]}, "run_times": {"this_property": ["Drawing of randomly displaced supercells: 1 s on 4 vCPUs (Intel Xeon).", "r²SCAN+rVV10 single point, 90 runs: from 10 s (48 atoms, 2×2×2 k-mesh) to 70 s (80 atoms, 12 k-points) on 16 vCPUs (AMD EPYC), summing to 43 min.", "r²SCAN DFPT permittivity and Born charges with their ground state (16 atoms, 81 k-points, further k-points of its own for the field's response): 46 s on 16 vCPUs (AMD EPYC).", "phono3py and FourPhonon, phonon Boltzmann transport with three-phonon scattering and randomly sampled four-phonon processes, after a fit of force constants to given forces (16 atoms, 540 three-phonon q-points): 5.3 min on 16 vCPUs (AMD EPYC).", "Together these used 13 vCPU-hours."]}}